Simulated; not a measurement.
{"property": "core-level binding energies and their shifts (XPS)", "surface": "bare Co(0001)", "species": "NF3 (nitrogen trifluoride), adsorbed whole. Its N is bonded to 1 Co of the surface.", "structure_from": "r²SCAN+rVV10 in our DFT code relaxed it, after a search with a learned potential. It's the lowest structure found in which the adsorbate stays whole, but the search also met a lower product of a reaction. In that functional it lies at -0.41 eV from the clean slab and the free adsorbate.", "series": ["Core levels after adsorption of fluorinating gases on bare Co(0001), changing the gas", "Core levels after adsorption of the compounds MF3 on bare Co(0001), changing the central atom M", "Core levels after adsorption of NF3 on the close-packed faces of bare metals, changing the metal", "Core levels after adsorption of NF3 on the metals, nitrides and oxides that meet in selective deposition, changing the surface"], "slab": "The slab was cut from the bulk crystal, with 4 atomic layers. The lowest 2 are held at the bulk's places. Here its cell has 64 Co, N and 3 F in all, on 0.84 nm², which makes 1.19 of the added species per nm².", "definition": "A binding energy is the energy that takes one electron out of that atom's core shell, with the other electrons relaxed and the nuclei held, as in the main line of an X-ray photoelectron spectrum (XPS). It counts from the Fermi level. For a shift from a gas, the clean face's work function is added. A shift is this line less the other, so that a positive one is a higher binding energy. Its initial-state part is the change in the depth of the shell's Kohn–Sham level without a hole, and its final-state part is the rest, which is negative where the hole is better screened. Satellites, multiplets and vibrations are left out.", "method": "Plane-wave PAW DFT in VASP 6.6.1, in r²SCAN, RPBE and PBEsol, all on that one structure, with a cutoff of 450 eV, real-space projectors, Gaussian smearing of 0.15 eV, a shifted 3×3 mesh, and the Coulomb kernel cut off across the vacuum. The PAW files are Co, N_GW and F. Each energy is the difference of two self-consistent total energies, with and without the hole (ΔSCF). The hole is spherical and has no spin, and the rest of the core is frozen. The runs are spin-polarised, with a free moment. The electron goes to the Fermi level. Our own classical correction, for a charge and its mirror image with the calculated dipole, takes out the repulsion of the hole's periodic images. Charges are Bader's, from critic2, and count the hole's own. They're only a rough guide to a shift, since a hole makes its atom's basin swell, and the border between two atoms of one element moves easily. So a species' gain of Bader electrons overstates what the hole draws from the slab, most of all where its atom is bonded to the surface. A bond here is a distance within about 0.4 Å of the sum of two covalent radii.", "scale": "The calculation gives only differences, so each functional is made to match one measured line of each element, which no shift depends on: N 1s at 405.52 eV in NH3 gas (as given by Jana and Herbert, 2023); F 1s at 694.31 eV in HF gas (as given by Beach, 1985); Co 2p3/2 at 778.06 eV from the Fermi level in CoTe₂ (as given by Shelke et al., 2025).", "known_errors": "Our lab check was on faces of metals, clean and with atoms or small molecules. r²SCAN missed 19 measured shifts of the substrate's own top atoms by 0.07 eV on average, or 20% of their mean size (RPBE by 0.06 eV and PBEsol by 0.06 eV), and by 0.1 at most, and had the right sign in 15 of the 15 of 0.2 eV or more. It missed 34 binding energies by 0.20 eV on average, or 0.05% (RPBE by 0.26 eV and PBEsol by 0.27 eV), and by 0.7 at most. In a change of those from one species or surface to another it missed by 0.29 eV, or 23% of the changes' mean size. That met our own marks. It had no case like this one, with such a species on this sort of substrate, so these values' errors may be larger. The scale of Co is set in a metallic crystal, and carries over to other materials less well. On such scales r²SCAN's binding energies of gases were off from measurements by -0.1 to +0.1 eV for Sn, -1.2 to -0.3 eV for Ti, -1.1 to -0.3 eV for Cr, +0.3 to +0.4 eV for Fe and +0.2 to +0.9 eV for Co (at most 0.3%), and no other element was tested. A distance between such a line and another element's has that error too, and shifts between like compounds should be surer. On the molecules by which we chose the PAW files, r²SCAN's shifts differed on average from those of all-electron PySCF, whose whole core relaxes, by 0.04 eV for N (1%; 8 molecules; 0.02 eV in the final-state part alone), 0.03 eV for F (3%; 8 molecules; 0.01 eV in the final-state part alone) and 0.04 eV for Co (5%; 2 molecules; 0.17 eV in the final-state part alone). In tests on Al, Cu or Ru, a line moved by 0.02 eV on average and 0.07 at most with the holes twice as far apart, at the same coverage (6 holes, in PBEsol); by 0.01 eV on average and 0.02 at most with a finer k-mesh (6 holes, in PBEsol); by 0.04 eV on average and 0.14 at most with a cutoff of 600 eV and exact projectors (6 holes, in r²SCAN). At the top of a tall species the holes' distance moved one by 0.11 eV. No thicker slab of a metal was tested. No shift of a surface species from a free molecule was checked against measurements, and such a one also has the error of the face's vacuum level. The lines are for this coverage, and include the field of the species in the other cells. In three PBEsol tests outside metals, a quarter of the coverage moved a line by 0.14 to 0.37 eV, or 14 to 27% of the species' change to the vacuum level. A line also depends on its structure: bonds 0.02 Å shorter moved one molecule's Hf 4f by 0.22 eV.", "substrate": {"about": "Its own lines are of a hole in a supercell of 36 atoms of the bulk crystal, at the slab's calculated lattice. The scales' crystals have lattices of their own, so even a pure metal's line can differ a little from the one that sets its scale.", "binding_energy_eV": {"Co 2p3/2": {"r²SCAN": 778.42, "RPBE": 778.29, "PBEsol": 778.35}}, "clean_face's_work_function_eV": {"r²SCAN": 5.01, "RPBE": 4.78, "PBEsol": 5.1}, "work_function_with_the_species_in_r²SCAN_eV": 4.82}, "lines": [{"line": "N 1s", "atom": "N1", "which_is": "N in NF3, bonded to 3 F, and to Co of the surface", "atoms_like_it_with_itself": 1, "bond_lengths_ang": {"F": [1.4, 1.4, 1.4], "surface Co": [2.0]}, "height_over_the_clean_face's_outermost_heavy_atom_ang": 2.2, "binding_energy_eV": {"r²SCAN": 404.68, "RPBE": 404.46, "PBEsol": 404.64}, "shifts": [{"from": "free NF3's N bonded to 3 F", "eV": {"r²SCAN": -4.52, "RPBE": -4.64, "PBEsol": -4.38}, "initial-state_part_in_r²SCAN_eV": 1.14, "final-state_part_in_r²SCAN_eV": -5.66}], "in_r²SCAN": {"bader_charge_without_and_with_the_hole_e": [0.73, 0.27], "species'_gain_of_bader_electrons_with_the_hole": 1.13, "moment_without_and_with_the_hole_muB": [0.0, -0.45], "correction_for_the_hole's_images_already_included_eV": 0.0}}, {"line": "F 1s", "atom": "F2", "which_is": "F in NF3, bonded to N", "atoms_like_it_with_itself": 3, "bond_lengths_ang": {"N": [1.4]}, "height_over_the_clean_face's_outermost_heavy_atom_ang": 2.8, "binding_energy_eV": {"r²SCAN": 685.7, "RPBE": 685.75, "PBEsol": 685.84}, "shifts": [{"from": "free NF3's F bonded to N", "eV": {"r²SCAN": -4.08, "RPBE": -4.06, "PBEsol": -3.83}, "initial-state_part_in_r²SCAN_eV": 0.51, "final-state_part_in_r²SCAN_eV": -4.59}], "in_r²SCAN": {"bader_charge_without_and_with_the_hole_e": [-0.3, 0.1], "species'_gain_of_bader_electrons_with_the_hole": 0.86, "moment_without_and_with_the_hole_muB": [-0.01, -0.14], "correction_for_the_hole's_images_already_included_eV": -0.01}}, {"line": "Co 2p3/2", "atom": "Co3", "which_is": "surface Co bonded to 9 Co, and to N of the species", "atoms_like_it_with_itself": 1, "bond_lengths_ang": {"Co": "2.49 to 2.53", "species N": [2.0]}, "height_over_the_clean_face's_outermost_heavy_atom_ang": 0.2, "doubt": "The atom has a moment, so its measured line is split by the hole's spin, and this is only about the mean of those parts.", "binding_energy_eV": {"r²SCAN": 778.35, "RPBE": 778.19, "PBEsol": 778.25}, "shifts": [{"from": "the substrate's own line", "eV": {"r²SCAN": -0.07, "RPBE": -0.1, "PBEsol": -0.1}, "initial-state_part_in_r²SCAN_eV": -0.28, "final-state_part_in_r²SCAN_eV": 0.21}], "in_r²SCAN": {"bader_charge_without_and_with_the_hole_e": [0.07, -0.01], "moment_without_and_with_the_hole_muB": [1.64, 0.46], "correction_for_the_hole's_images_already_included_eV": 0.0}}], "agreement_of_the_functionals": {"shifts_whose_sign_they_agree_on": 2, "shifts_whose_sign_they_disagree_on": 0, "other_shifts_within_0.1_eV_of_zero_in_one_or_more": 1, "their_mean_span": "0.18 eV, or 6% of the shifts' mean size"}, "clean_face's_top_atoms'_binding_energies_in_r²SCAN_eV": ["Co bonded to 9 Co, 0.0 Å deep: 778.28", "Co bonded to 12 Co, 1.9 Å deep: 778.47"], "structure": {"about": "In Å, with z along the outward normal. The atoms with lines are numbered, and the rest of the species and the slab's nearest atoms follow.", "cell_ang": [[9.853, 0.0, 0.0], [-4.927, 8.533, 0.0], [0.0, 0.0, 19.0]], "atoms": ["N1 0.00 0.00 0.00", "F2 0.02 1.24 0.64", "Co3 0.00 0.00 -2.00", "F 1.07 -0.64 0.64", "F -1.08 -0.61 0.64", "Co -1.24 2.15 -2.23", "Co 1.24 -2.15 -2.23", "Co 1.24 2.15 -2.22", "Co 2.48 0.00 -2.23", "Co -1.24 -2.15 -2.22", "Co -2.48 0.00 -2.23", "Co 0.00 -1.40 -4.10", "Co 1.21 0.70 -4.10", "Co -1.22 0.70 -4.11", "Co 2.46 -1.42 -4.14", "Co 0.00 2.85 -4.15", "Co -2.47 -1.42 -4.15"]}, "run_times": ["the ground state of a slab in VASP, in PBEsol and then RPBE and then r²SCAN (68 atoms): 4,338 s on 16 vCPUs (AMD EPYC).", "a core hole of a slab in VASP, in PBEsol and then RPBE and then r²SCAN, 3 runs (68 atoms): 4,184 to 6,321 s each on 16 vCPUs (Intel Xeon)."]}